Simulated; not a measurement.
{"subject": "Segregation of Sn in place of Si to the (011) twin boundary of TiSi2 (C54)", "series": ["Guests in place of Si at the (011) twin boundary of TiSi2 (C54), in which the guest changes", "Sn in place of Si at the grain boundaries of TiSi2 (C54), in which the boundary changes"], "method": "Plane-wave PAW r²SCAN, at a cutoff of 360 eV, with no spin–orbit coupling, zero-point energy or entropy. The periodic cell has 192 sites and one guest for every 1.13 nm² of the boundary, 11.2 Å from its images. Its size is fixed, and its second boundary, whose atoms are held, is 12.0 Å away. The learned potential PET-MAD proposed forms at the boundary from 20 starts. r²SCAN relaxed 2 of those forms, mostly the likeliest to be lowest. The perfect crystal, in a cell of 96 sites, was searched likewise. Throughout, the perfect crystal included, the guest replaces one Si atom. It may prefer another sort of site, which isn't compared here. A guest beside a vacancy wasn't tried, and a large one may lie lower there. Relaxations ran to 0.015 eV/Å, looser than the program's default, on 4 k-points with a Gaussian smearing of 0.25 eV. Each energy is a single point on 22 k-points, at a smearing of 0.15 eV, with a search for lower electronic states, extrapolated to no smearing. In those the program solves a few k-points and interpolates to the rest, which isn't its default, and the search's trials take a coarser mesh. The other cells' meshes are about as dense. The other methods are such single points on r²SCAN's lowest structures, scaled to their own volume of TiSi2: PBEsol (330 eV, lengths × 0.996) and RPBE (330 eV, lengths × 1.0114). Neighbours are an element's atoms up to 1.25 times as far as its nearest. A segregation energy is a form's energy less that of the guest's lowest form in the perfect crystal, so a negative one means that the boundary binds it. Whether the guest would dissolve or precipitate isn't tested.", "known_errors": "In our tests on 6 cases in conducting compounds, twice the area moved the lowest segregation energy by 0.03 eV on average (3% of the mean size, and at most 0.05 eV), and the change in the work of separation by 0.02 eV on average (2% of the mean size, and at most 0.03 eV). Harder searches on other potentials found a form over 0.05 eV lower, in the bulk or at the boundary, in 1 of 20 random cases, and on the faces in 1 of 20. The wider cells were of NiAl, RuAl and TiN, the searches were in those, ZrN and TaN, and neither had a silicide or an antisite.", "lab_check": "Too few measurements could be compared to pass or fail our segregation energies in conducting compounds. Against the only one, a loosely measured free energy in NiAl, r²SCAN bound the guest too strongly, by 438% of the measured size.", "clean_boundary": {"method": "r²SCAN", "crystal": "C54", "disorientation_deg": 88.03, "energy_J_m2": 0.273, "excess_volume_A": 0.12, "work_of_separation_J_m2": 3.71, "roomiest_hole_radius_A": 2.19, "roomiest_hole_radius_in_the_bulk_A": 1.74, "repeat_in_coincidence_cells": 1, "found_by": "A search of 1,394 trials on interatomic potentials, ranked by the learned PET-MAD, varied the grains' slide, the boundary's number of atoms and its repeat, at the crystal's composition. r²SCAN relaxed the lowest candidates, and this is the lowest of those that ended soundly, or the simplest that ties with it."}, "in_the_perfect_crystal": [{"form": "in place of Si", "r²SCAN": {"site_without_the_guest": {"neighbours": "5 Si at a mean 2.66 Å and 5 Ti at a mean 2.67 Å", "Voronoi_volume_A3": 13.9}, "guest_to_neighbours_A": {"Ti": [2.64, 2.64, 2.8, 2.8, 2.84], "Si": [2.66, 2.66, 2.79, 2.85, 2.85, 3.18, 3.18, 3.2, 3.2]}, "guest_Voronoi_volume_A3": 15.2, "largest_move_of_the_host_A": 0.15, "guest_Bader_charge_e": -0.29}}], "at_the_boundary": [{"form": "in place of Si, 2.0 Å from the plane", "such_places_per_nm2": 14.13, "r²SCAN": {"site_without_the_guest": {"neighbours": "5 Si at a mean 2.63 Å and 5 Ti at a mean 2.69 Å", "Voronoi_volume_A3": 14.1}, "guest_to_neighbours_A": {"Si": [2.66, 2.73, 2.79, 2.81, 2.84, 3.17, 3.22, 3.29], "Ti": [2.67, 2.68, 2.81, 2.82, 2.84]}, "guest_Voronoi_volume_A3": 15.9, "largest_move_of_the_host_A": 0.27, "guest_Bader_charge_e": -0.35, "segregation_energy_eV": -0.11}}, {"form": "in place of Si, 1.1 Å from the plane", "such_places_per_nm2": 14.13, "r²SCAN": {"site_without_the_guest": {"neighbours": "4 Si at a mean 2.55 Å and 5 Ti at a mean 2.67 Å", "Voronoi_volume_A3": 14.1}, "guest_to_neighbours_A": {"Si": [2.47, 2.64, 2.77, 2.83], "Ti": [2.6, 2.7, 2.78, 2.81, 2.92]}, "guest_Voronoi_volume_A3": 15.9, "largest_move_of_the_host_A": 0.24, "guest_Bader_charge_e": -0.36, "segregation_energy_eV": 0.22}}], "lowest_form": {"segregation_energy_eV": {"r²SCAN": -0.11, "PBEsol": -0.12, "RPBE": -0.11}, "agreement": "The methods agree on the sign. In r²SCAN, PBEsol and RPBE the boundary binds the guest. They span 0.01 eV, or 8% of the largest."}, "cohesion": {"method": "The cell is parted at the weakest cut that was found for the clean boundary (others may be as weak) by 13 Å of vacuum, with a dipole correction, and relaxed. The change in the work of separation is the guest's energy on the faces less that in its lowest form at the boundary (Rice and Wang's measure), so a positive one strengthens it and a negative one embrittles it. This is ideal brittle parting, with no plasticity, and it matters only as far as the guest gathers there. r²SCAN relaxed 3 of the potential's forms on the faces.", "lab_check": "Too few measurements could be compared to pass or fail our changes to cohesion in conducting compounds. r²SCAN had the right sign for 0 of 2 guests that mechanical tests find to strengthen NiAl's boundaries, or for 2 of 2 with the guest left where the cut finds it. No other compound was checked.", "with_the_guest_in_its_lowest_form_on_or_just_under_either_face": {"form": "in place of Si, 0.3 Å beyond the outermost plane of a face that ends in Si", "r²SCAN": {"site_without_the_guest": {"neighbours": "2 Si at a mean 2.35 Å and 3 Ti at a mean 2.85 Å"}, "guest_off_that_site_A": 0.77, "guest_to_neighbours_A": {"Si": [2.79, 2.81, 3.27, 3.35], "Ti": [2.86, 2.87, 3.3]}, "largest_move_of_the_host_A": 0.23, "guest_Bader_charge_e": -0.17, "change_in_work_function_eV": -0.06, "segregation_energy_eV": -1.73}, "change_in_work_of_separation_eV_per_guest": {"r²SCAN": -1.62, "PBEsol": -1.69, "RPBE": -1.64}, "at_this_coverage": {"r²SCAN": {"J_m2": -0.23, "percent_of_the_clean_work": -6.2}}, "agreement": "The methods agree on the sign. In r²SCAN, PBEsol and RPBE it lowers the work of separation of the boundary. They span 0.07 eV, or 4% of the largest."}, "with_the_guest_left_where_that_cut_finds_it": "the same form"}, "structure": {"about": "The lowest form at the boundary, relaxed in r²SCAN, in Å, from the guest outwards. The boundary is normal to z.", "cell": [[9.558, 5.923, 0.0], [-9.558, 5.923, 0.0], [0.0, 0.0, 23.911]], "atoms": "Sn 0.00 0.00 0.00; Si 1.34 -2.15 0.82; Ti -1.34 -1.09 2.04; Ti 1.19 2.13 -1.12; Si -1.28 1.16 -2.12; Si 2.46 1.05 0.77; Si -2.49 0.99 0.82; Ti 2.42 -0.92 -1.10; Ti 0.00 2.00 1.99; Si -0.04 -1.89 -2.11; Ti -2.45 -0.90 -1.12; Si -1.22 -2.93 -0.05; Si -1.24 2.98 -0.05; Si 1.16 0.13 -3.08; Si 1.12 -1.98 3.11; Si -0.03 0.04 3.94; Si 2.36 0.99 3.08; Si -2.41 1.01 3.12; Ti 3.52 -1.03 1.94; Ti 1.16 -3.88 -1.11; Si -3.63 -1.96 0.80; Si 1.16 3.97 0.79; Si 3.57 1.14 -2.05; Ti -1.23 -0.80 -4.06; Ti -3.63 2.07 -1.10; Ti -0.01 -4.01 1.95; Si -0.05 4.11 -2.06; Ti -0.03 2.17 -4.06; Si 3.59 -2.96 -0.08; Si 3.58 3.03 -0.07; Si 4.77 0.02 -0.07; Si -3.63 0.12 -3.11; Si -4.81 0.02 -0.06; Si 2.37 -2.85 -3.10; Si -2.42 -2.85 -3.11; Si 2.37 3.10 -3.11; Si -2.43 3.11 -3.10; Si -1.25 -2.96 3.97; Si -1.25 3.01 3.96; Si 1.16 3.98 3.10; Si -3.66 -1.97 3.11; Si -1.22 -4.79 -2.06; Ti -1.27 4.89 1.94; Si 1.16 -1.72 -5.01; Ti 3.56 -0.80 -4.05; Si 4.75 -1.82 -2.05; Ti 1.14 2.07 4.97; Ti 4.79 1.93 1.94; Ti -4.78 1.93 1.95; Ti -0.03 -3.77 -4.06; Si -4.81 -1.82 -2.06; Ti 2.36 -0.89 4.96; Ti -2.41 -0.89 4.96; Si 2.36 1.24 -5.00; Si -2.42 1.25 -5.01; Si -0.03 -5.89 -0.06; Si 3.54 -2.93 3.94; Si -0.04 0.23 -6.05; Si 3.53 2.99 3.94; Si -1.23 1.13 5.93; Si 4.74 0.03 3.94; Si -0.04 -1.83 5.93; Si -4.82 0.04 3.95; Si 5.94 -1.97 0.79; Ti 5.94 2.07 -1.10; Ti 1.14 -3.86 4.98; Si -3.62 -1.72 -5.01; Ti -6.04 -1.03 1.95; Si -5.99 1.13 -2.06; Ti -3.64 2.07 4.98; Ti 4.75 2.16 -4.05; Si 1.16 4.21 -5.01; Ti -1.22 5.13 -4.06; Ti -4.81 2.17 -4.06; Si 5.94 0.13 -3.10; Si -1.22 -2.73 -6.05; Si -1.22 3.19 -6.05; Si 5.92 -1.97 3.10; Si 3.55 1.14 5.92; Si 1.15 0.13 6.96; Si -0.04 -5.89 3.95; Si -0.04 4.10 5.93; Si 7.15 0.99 0.78; Ti 7.15 -0.90 -1.10; Ti -6.00 -0.79 -4.06; Si -7.19 0.99 0.79; Ti -7.19 -0.89 -1.10; Ti 2.37 -0.70 -7.00; Ti -2.41 -0.70 -7.00; Ti 1.15 2.26 -7.00; Si 3.56 -2.73 -6.05; Si 4.74 0.23 -6.05; Si 3.56 3.19 -6.05; Si -1.23 -4.79 5.93; Si -4.82 0.23 -6.05; Si 4.73 -1.82 5.92; Si 7.13 0.99 3.09; Si -3.63 0.12 6.96; Si -4.83 -1.83 5.92; Si 2.36 -2.83 6.97; Si -7.20 0.99 3.10; Si -2.42 -2.84 6.97; Si 5.93 -1.71 -5.01; Si 2.36 3.08 6.96; Ti 1.15 -3.66 -7.00; Si -2.42 3.09 6.97; Ti 5.92 2.06 4.98; Ti -1.23 -0.80 7.92; Si -0.03 -1.62 -8.03; Ti -3.63 2.26 -7.00; Ti -0.04 2.17 7.92; Si -1.23 1.34 -8.03; Si -0.04 -5.69 -6.05; Si -6.01 1.14 5.93; Ti -3.63 -3.66 -7.00; Ti 3.55 -0.80 7.92; Ti 7.14 -0.89 4.98; Ti -0.04 -3.75 7.92; Ti -7.19 -0.89 4.98; Si 7.14 1.24 -5.01; Si -7.19 1.24 -5.01; Si 3.55 1.34 -8.03; Si -8.40 0.12 -3.10; Si 1.15 0.38 -8.87; Si 1.16 -1.71 8.87; Si -0.03 4.30 -8.03; Si 5.93 0.12 6.97; Si 2.36 1.25 8.87; Si -2.42 1.24 8.87; Si -1.23 -4.59 -8.03; Si 4.75 -1.62 -8.03; Ti 4.74 2.17 7.92; Si -4.80 -1.62 -8.03; Ti -1.23 5.12 7.92; Ti -4.82 2.17 7.92; Si 2.37 -2.58 -8.87; Si -2.41 -2.58 -8.87; Si -3.63 0.38 -8.87; Si -3.62 -1.71 8.87; Si 2.37 3.34 -8.87; Si -2.41 3.34 -8.87; Si 1.16 4.21 8.87; Si -0.04 0.23 9.91; Ti -6.01 -0.80 7.92; Ti 7.15 -0.70 -7.00; Ti -7.18 -0.70 -7.00; Ti -1.27 -0.56 -10.02; Si -6.01 1.34 -8.03; Ti 0.01 2.40 -10.02; Si -1.22 -2.73 9.91; Si -1.22 3.19 9.91; Ti 0.01 -3.52 -10.02; Ti 3.51 -0.56 -10.02; Si 5.93 0.38 -8.87; Si 5.93 -1.72 8.87; Si 3.56 -2.73 9.91; Si -8.41 0.13 6.97; Si 4.74 0.24 9.91; Si 3.56 3.19 9.91; Si -4.82 0.23 9.91; Ti 2.37 -0.70 10.86; Ti -2.41 -0.70 10.86; Ti 1.15 2.26 10.86; Si 1.15 0.38 -11.18; Ti -4.77 2.40 -10.02; Ti 4.79 2.40 -10.02; Si -0.04 -5.69 9.91; Si 7.14 1.25 8.87; Si -7.20 1.25 8.87; Ti 1.15 -3.66 10.86; Ti -3.63 2.26 10.86; Si 2.37 -2.58 -11.18; Ti -6.05 -0.56 -10.02; Si -2.41 -2.58 -11.18; Si -3.63 0.38 -11.18; Si 2.37 3.34 -11.18; Si -2.41 3.34 -11.18; Si -0.03 -1.62 11.89; Ti -3.63 -3.66 10.86; Si -1.23 1.34 11.89; Si -8.41 0.38 -8.87; Si 3.55 1.34 11.89; Si -0.03 4.30 11.89; Si 5.93 0.38 -11.18; Si -1.23 -4.59 11.89; Si 4.75 -1.62 11.89; Si -4.80 -1.62 11.89; Ti 8.29 -0.56 -10.02; Ti 7.15 -0.70 10.86; Ti -7.19 -0.70 10.86; Si -6.01 1.34 11.89; Si -8.41 0.38 -11.18"}, "run_times": ["relaxations with the learned potential PET-MAD, which propose the guest's sites, 3 runs (96 to 192 atoms): 46 to 262 s each on 16 vCPUs (AMD EPYC, Intel Xeon).", "r²SCAN relaxation, 13 runs (96 to 192 atoms): 70 to 800 s each on 8 vCPUs (AMD EPYC).", "r²SCAN single point, with a search for lower electronic states, in the DFT code, 2 runs (96 atoms): 284 to 417 s each on 8 vCPUs (AMD EPYC, Intel Xeon).", "PBEsol stresses of the perfect crystal, for its lattice, in the DFT code (6 atoms): 76 s on 16 vCPUs (AMD EPYC).", "PBEsol single point, with a search for lower electronic states, in the DFT code, 2 runs (96 atoms): 170 to 220 s each on 8 vCPUs (AMD EPYC).", "RPBE stresses of the perfect crystal, for its lattice, in the DFT code (6 atoms): 59 s on 16 vCPUs (AMD EPYC).", "RPBE single point, with a search for lower electronic states, in the DFT code, 2 runs (96 atoms): 164 to 172 s each on 8 vCPUs (Intel Xeon).", "r²SCAN single point, with a search for lower electronic states, in the DFT code (192 atoms): 32 s on one H100.", "r²SCAN single point, with a search for lower electronic states, in the DFT code, 6 runs (192 atoms): 30 to 50 s each on one H200.", "PBEsol single point, with a search for lower electronic states, in the DFT code (192 atoms): 446 s on 16 vCPUs (Intel Xeon).", "PBEsol single point, with a search for lower electronic states, in the DFT code (192 atoms): 21 s on one H100.", "RPBE single point, with a search for lower electronic states, in the DFT code (192 atoms): 409 s on 16 vCPUs (Intel Xeon).", "RPBE single point, with a search for lower electronic states, in the DFT code, 3 runs (192 atoms): 23 to 26 s each on one H200.", "PBEsol single point, with a search for lower electronic states, in the DFT code, 2 runs (192 atoms): 24 to 25 s each on one H200."]}